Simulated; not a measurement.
{"material": "P-3m1 Ta₂C(0001) on Pbcn Mo₂C(010)", "family": "joints between two conductors", "design": {"substrate": "Mo2C", "film": "Ta2C", "fit": 1}, "method": "One abrupt interface between two stoichiometric slabs in vacuum, at 0 K, with the film strained to the substrate. Indices are on the axes of each space group's standard setting. Each crystal was relaxed beforehand in r²SCAN+rVV10 in VASP. The learned potential PET-MAD ranked its faces and endings, and with D3 chose the arrangement, and but for magnetic metals and some other magnets set the film's thinning and inner displacements and each slab's far face, which DFT holds as they are. r²SCAN+rVV10 in our DFT code (PAW, 480 eV, dipole correction) relaxed up to 6 Å on each side of the interface, and the same atoms of each slab alone, for up to three pairs of endings. The values are those of the pair with the highest work of separation less the cost of its two cuts, which is the potential's less what the bare slabs gain in DFT.", "check_against_measurements": {"summary": "The works were compared with published values for 30 pairs. The 6 pairs of solid elements, whose values rest on estimated surface energies, were 0.27 J/m² off (root mean square), but the 24 of a metal on a carbide, nitride or boride, mostly measured as liquid drops and then raised by 28% (the median by which the solid metals' calculated surface energies exceed their liquids' measured surface tensions), were 1.3 J/m² too high on average, and their differences hardly beat predicting none (1.15 against 1.26 J/m²). The work functions of 41 faces, nearly all of elements, were 0.31 eV off, and 0.11 eV too low on average. Works between other compounds, and the distance, are unchecked. About a fifth of the library was added after this comparison: most of its magnets, ordered alloys and semimetals, every crystal of over 24 atoms, and those with Pr, Nd or a noble gas.", "properties": {"work of separation": {"bar": "missed, with an error in a change of 1.18 J/m², against a bar of 0.45 and 1.44 for predicting no change", "least_change_taken_as_resolved": "1.45 J/m²"}, "contact potential": {"bar": "missed, with an error in a change of 0.41 eV, against a bar of 0.30 and 0.82 for predicting no change", "least_change_taken_as_resolved": "0.45 eV"}}}, "warnings": ["Nothing tests how far the two crystals would react in time, or whether this interface could be grown. Other faces, endings or oxygen contents can give very different values."], "substrate": {"formula": "Mo2C", "space_group": "Pbcn", "lattice_lengths_A": [4.721, 6.046, 5.207], "face": "(010)", "cells_in_the_ending": 1, "outer_planes_before_relaxing": "Mo₂C, Mo₂C at 1.5 Å", "on_the_relaxed_bare_face": "each element's outermost atom lies at a depth of 0.0 Å for C and 0.2 Å for Mo", "bare_work_function_eV": 4.41}, "film": {"formula": "Ta2C", "space_group": "P-3m1", "lattice_lengths_A": [3.103, 3.103, 4.935], "face": "(0001)", "cells_in_the_ending": 1, "outer_planes_before_relaxing": "Ta, C at 1.3 Å, Ta at 2.5 Å", "on_the_relaxed_bare_face": "each element's outermost atom lies at a depth of 0.0 Å for Ta and 1.2 Å for C", "note": "The lattice lengths are the unstrained crystal's, and the bare levels the strained film's.", "bare_work_function_eV": 5.05}, "fit": "6 cells of Ta₂C(0001) on 2 of Mo₂C(010), with [1-100] along [001], in 49.2 Å² and 102 atoms; the film is strained by +1.4% and −3.1% in the plane and +0.8% along its normal", "values": {"work_of_separation_J_per_m2": 5.33, "shortest_distance_across_A": 2.17, "contact_potential_eV": 0.65}, "standard_errors": {"work_of_separation_J_per_m2": 0.07, "contact_potential_eV": 0.11, "shortest_distance_across_A": 0.01}, "definitions": {"work_of_separation_J_per_m2": "The energy to part the interface into two relaxed slabs, with the film still strained.", "shortest_distance_across_A": "The shortest distance between an atom of the substrate and one of the film.", "contact_potential_eV": "The film's work function less the substrate's, on the bare faces that join.", "standard_errors": "Rough allowances for tied endings, a field in a slab, charge in r²SCAN's bands or a semimetal's gap on the k-mesh. They aren't statistical, and leave out the method's own error."}, "search": ["the learned potential PET-MAD, with D3's dispersion, relaxed 32 placings of 2 pairs of endings, and has a work of separation of 5.50 J/m² for this one", "Mo₂C ends, before relaxing and in one cell of its face, in Mo₂C, Mo₂C at 1.5 Å", "Ta₂C ends, before relaxing and in one cell of its face, in Ta, C at 1.3 Å, Ta at 2.5 Å"], "other_endings": ["in the same DFT with Mo₂C ending in another arrangement of the same planes, which ranks 0.14 J/m² behind: contact potential +0.87 eV and work of separation 5.18 J/m², with a bare work function of 4.19 eV for Mo₂C and Ta–C nearest across (its joined cell's furthest atom, of C, moved 0.38 Å)", "another pair of endings ties with the first, in this ranking or in the potential's alone, so its values could have come first"], "bonding": "shortest distance across 2.17 Å (Ta–C, the film's atom first); contacts within 1.17 times their covalent radii and 0.7 Å of both atoms' shortest: Ta–C 8.1 per nm² at 2.17–2.62 Å, Ta–Mo 14.2 per nm² at 2.56–2.97 Å", "structure": {"cell_A": [[0.0, 5.207, 0.0], [-9.442, 0.0, 0.0], [0.0, 0.0, 38.4]], "symbols": "Mo Mo C C Mo Mo Mo Mo C C Mo Mo Mo Mo C C Mo Mo Mo Mo C C Mo Mo Mo Mo C C Mo Mo Mo Mo C C Mo Mo Mo Mo C C Mo Mo Mo Mo C C Mo Mo Ta C Ta Ta C Ta Ta C Ta Ta C Ta Ta C Ta Ta C Ta Ta C Ta Ta C Ta Ta C Ta Ta C Ta Ta C Ta Ta C Ta Ta C Ta Ta C Ta Ta C Ta Ta C Ta Ta C Ta Ta C Ta", "substrate_atoms": 48, "positions_from_the_learned_potential_A": [[-3.33, 4.79, 6.85], [-1.38, 3.02, 6.85], [-2.36, 1.3, 6.63], [-4.72, 3.91, 8.16], [-3.51, 2.19, 8.22], [-1.21, 0.41, 8.22], [-1.2, 3.01, 9.67], [-3.53, 4.8, 9.68], [-4.72, 1.3, 9.7], [-2.36, 3.9, 11.21], [-1.15, 0.41, 11.22], [-3.57, 2.19, 11.22], [-3.56, 4.79, 12.72], [-1.17, 3.02, 12.69], [-2.37, 1.3, 12.69], [-4.68, 3.92, 14.26], [-3.55, 2.18, 14.22], [-1.23, 0.4, 14.21], [-1.17, 3.1, 15.82], [-3.52, 4.74, 15.85], [-4.7, 1.29, 15.79], [-2.36, 4.01, 17.57], [-1.15, 0.49, 17.08], [-3.34, 2.16, 17.12], [-8.05, 4.79, 6.85], [-6.1, 3.02, 6.85], [-7.08, 1.3, 6.63], [-9.44, 3.91, 8.16], [-8.23, 2.19, 8.22], [-5.93, 0.41, 8.22], [-5.92, 3.01, 9.67], [-8.25, 4.8, 9.68], [-0.0, 1.3, 9.7], [-7.08, 3.9, 11.21], [-5.88, 0.41, 11.22], [-8.29, 2.19, 11.22], [-8.28, 4.8, 12.69], [-5.87, 3.03, 12.73], [-7.06, 1.3, 12.68], [-0.05, 3.9, 14.19], [-8.26, 2.22, 14.15], [-5.86, 0.44, 14.22], [-5.88, 3.03, 15.71], [-8.27, 4.8, 15.63], [-0.01, 1.34, 15.59], [-7.17, 3.93, 17.19], [-6.12, 0.43, 17.09], [-8.23, 2.21, 16.99], [-8.6, 2.38, 31.77], [-7.02, 1.51, 30.5], [-7.02, 3.25, 29.23], [-8.6, 2.43, 26.81], [-7.02, 1.57, 25.54], [-7.02, 3.31, 24.28], [-8.61, 2.47, 21.79], [-7.04, 1.62, 20.6], [-6.98, 3.38, 19.26], [-2.31, 2.38, 31.77], [-0.73, 1.51, 30.5], [-0.73, 3.25, 29.23], [-2.3, 2.43, 26.81], [-0.73, 1.57, 25.54], [-0.73, 3.31, 24.28], [-2.27, 2.47, 21.88], [-0.74, 1.6, 20.53], [-0.83, 3.28, 19.07], [-0.73, 4.98, 31.77], [-8.6, 4.11, 30.5], [-8.6, 0.64, 29.23], [-0.73, 5.04, 26.81], [-8.6, 4.17, 25.54], [-8.6, 0.7, 24.28], [-0.7, 5.05, 21.79], [-8.61, 4.18, 20.48], [-8.6, 0.72, 19.26], [-5.45, 2.38, 31.77], [-3.88, 1.51, 30.5], [-3.88, 3.25, 29.23], [-5.45, 2.43, 26.81], [-3.88, 1.57, 25.54], [-3.88, 3.31, 24.28], [-5.47, 2.5, 21.91], [-3.86, 1.67, 20.7], [-3.88, 3.4, 19.39], [-3.88, 4.98, 31.77], [-2.3, 4.11, 30.5], [-2.3, 0.64, 29.23], [-3.88, 5.04, 26.81], [-2.3, 4.17, 25.54], [-2.3, 0.7, 24.28], [-3.86, 5.08, 21.91], [-2.28, 4.18, 20.62], [-2.38, 0.71, 19.41], [-7.03, 4.98, 31.77], [-5.45, 4.11, 30.5], [-5.45, 0.64, 29.23], [-7.02, 5.04, 26.81], [-5.45, 4.17, 25.54], [-5.45, 0.7, 24.28], [-7.06, 5.08, 21.85], [-5.47, 4.24, 20.66], [-5.4, 0.81, 19.51]], "relaxed_positions_A": [[-3.33, 4.79, 6.85], [-1.38, 3.02, 6.85], [-2.36, 1.3, 6.63], [-4.72, 3.91, 8.16], [-3.51, 2.19, 8.22], [-1.21, 0.41, 8.22], [-1.2, 3.01, 9.67], [-3.53, 4.8, 9.68], [-4.72, 1.3, 9.7], [-2.36, 3.9, 11.21], [-1.15, 0.41, 11.22], [-3.57, 2.19, 11.22], [-3.55, 4.78, 12.72], [-1.19, 3.02, 12.7], [-2.37, 1.3, 12.7], [-4.68, 3.9, 14.25], [-3.53, 2.18, 14.27], [-1.24, 0.39, 14.24], [-1.16, 3.09, 15.86], [-3.51, 4.75, 15.79], [-4.72, 1.28, 15.81], [-2.4, 4.02, 17.63], [-1.15, 0.46, 17.14], [-3.37, 2.18, 17.17], [-8.05, 4.79, 6.85], [-6.1, 3.02, 6.85], [-7.08, 1.3, 6.63], [-9.44, 3.91, 8.16], [-8.23, 2.19, 8.22], [-5.93, 0.41, 8.22], [-5.92, 3.01, 9.67], [-8.25, 4.8, 9.68], [-0.0, 1.3, 9.7], [-7.08, 3.9, 11.21], [-5.88, 0.41, 11.22], [-8.29, 2.19, 11.22], [-8.27, 4.8, 12.7], [-5.88, 3.03, 12.71], [-7.07, 1.3, 12.69], [-0.05, 3.9, 14.21], [-8.24, 2.22, 14.19], [-5.88, 0.4, 14.21], [-5.91, 3.02, 15.67], [-8.26, 4.8, 15.66], [-0.01, 1.31, 15.63], [-7.16, 3.9, 17.24], [-6.14, 0.42, 17.12], [-8.23, 2.21, 17.06], [-8.59, 2.36, 31.85], [-7.01, 1.48, 30.58], [-7.01, 3.22, 29.31], [-8.59, 2.41, 26.89], [-7.01, 1.54, 25.62], [-7.01, 3.28, 24.36], [-8.61, 2.46, 21.84], [-7.03, 1.61, 20.67], [-6.97, 3.38, 19.34], [-2.29, 2.36, 31.85], [-0.72, 1.48, 30.58], [-0.72, 3.22, 29.31], [-2.29, 2.41, 26.89], [-0.72, 1.54, 25.62], [-0.72, 3.28, 24.36], [-2.26, 2.45, 21.93], [-0.73, 1.59, 20.59], [-0.81, 3.28, 19.15], [-0.72, 4.96, 31.85], [-8.59, 4.09, 30.58], [-8.58, 0.62, 29.31], [-0.72, 5.01, 26.89], [-8.59, 4.15, 25.62], [-8.59, 0.68, 24.36], [-0.7, 5.03, 21.85], [-8.59, 4.17, 20.55], [-8.6, 0.73, 19.32], [-5.44, 2.36, 31.85], [-3.86, 1.48, 30.58], [-3.86, 3.22, 29.31], [-5.44, 2.41, 26.89], [-3.87, 1.54, 25.62], [-3.86, 3.28, 24.36], [-5.46, 2.49, 21.96], [-3.85, 1.65, 20.76], [-3.86, 3.4, 19.46], [-3.87, 4.96, 31.85], [-2.29, 4.09, 30.58], [-2.29, 0.62, 29.31], [-3.87, 5.01, 26.89], [-2.29, 4.15, 25.62], [-2.29, 0.68, 24.36], [-3.86, 5.07, 21.96], [-2.27, 4.17, 20.69], [-2.37, 0.7, 19.45], [-7.01, 4.96, 31.85], [-5.44, 4.09, 30.58], [-5.44, 0.62, 29.31], [-7.01, 5.01, 26.89], [-5.44, 4.15, 25.62], [-5.44, 0.68, 24.36], [-7.05, 5.07, 21.91], [-5.46, 4.24, 20.73], [-5.4, 0.81, 19.54]], "largest_force_eV_per_A": 0.034}, "run_times": ["structure search with the learned potential PET-MAD and D3 (102 atoms): 134 s on 16 vCPUs (AMD EPYC).", "r²SCAN+rVV10 relaxation of a slab in our DFT code, 5 runs (48 to 102 atoms): 85 to 309 s each on 16 vCPUs (Intel Xeon).", "r²SCAN+rVV10 single point of a slab in our DFT code, 5 runs (48 to 102 atoms): 31 to 319 s each on 16 vCPUs (AMD EPYC, Intel Xeon)."]}